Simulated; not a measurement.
{"title": "HF breaking the last Hf–N back bond of (*N)HfF₃, with H₂O as the proton's relay, on β-Si₃N₄(0001) with 6.0 NH₂ and 6.0 NH per nm² (after 2 HF)", "sort": "cleavage of the last back bond", "process": "chemical etching, by neutral molecules or atoms in a vacuum, with no ions, light or solvent", "equation": "(*N)HfF₃ + HF(g) + H₂O(g) → *NH + HfF₄(g) + H₂O(g)", "notation": "A star marks an atom that is bound to the rest of the solid, a dot a dangling bond, and (g) one molecule or atom in the gas.", "surface": "β-Si₃N₄(0001) with 6.0 NH₂ and 6.0 NH per nm². Hf took the place of the reacting Si atom. On the reacting Hf atom, F took the place of NH₂. The surface had already been through (*N)₂(*NH)HfF + HF(g) → (*N)₂HfF₂···*NH₂. Then came (*N)₂HfF₂ + HF(g) → (*N)HfF₃ + *NH. Each earlier step gave the lowest such product that a search found, whatever its barrier. The reacting atom also has a dative bond to *NH₂, which the step's equation leaves out. The reacting atom also has a dative bond to *NH₂, which the step's equation leaves out.", "molecules": ["HF, hydrogen fluoride", "H₂O, water"], "series": [{"series": "A molecule breaks one of a surface atom's bonds (the etchant: HF; the surface: β-Si₃N₄(0001) with 6.0 NH₂ and 6.0 NH per nm²; the site: 1; the bond: to *N (a back bond); the atom's end groups: F₃; the atom's bonds to the solid: 1; the earlier steps: 2 × HF; the reacting element: Hf)", "what_changes": "the proton's relay", "here": "H₂O"}, {"series": "A molecule breaks one of a surface atom's bonds (the etchant: HF; the proton's relay: H₂O; the surface: β-Si₃N₄(0001) with 6.0 NH₂ and 6.0 NH per nm²; the site: 1; the bond: to *N (a back bond); the atom's end groups: F₃; the atom's bonds to the solid: 1; the earlier steps: 2 × HF)", "what_changes": "the reacting element", "here": "Hf"}, {"series": "A molecule breaks one of a surface atom's bonds (the etchant: HF; the proton's relay: H₂O; the surface: β-Si₃N₄(0001) with 6.0 NH₂ and 6.0 NH per nm²; the site: 1; the atom's end groups at first: F; the reacting element: Hf; the kind of bond: one to the solid; the earlier steps' gas: HF)", "what_changes": "the number of earlier steps on that atom", "here": "2, (*N)HfF₃, bond to *N (a back bond)"}], "method": {"slab": "The slab was cut from the bulk crystal, with five atomic planes. Its lowest layers are held at the bulk's places, and their cut bonds are capped with H. Its top was annealed with the learned potential PET-MAD-S 1.6, and r²SCAN+rVV10 then chose among several forms. For this record DFT relaxed all but the 60 held atoms of the slab's 161 (HfSi₄₄N₆₈H₄₅F₃), in a periodic cell of 13.16 by 13.16 Å at 120° (1.50 nm²) that is 27.5 Å high. The cell's sides and the held atoms' places were set beforehand, with our DFT code, another plane-wave PAW code.", "dft": "Plane-wave PAW DFT in VASP 6.6.1, with a cutoff of 500 eV, the Γ point alone, Gaussian smearing of 0.01 eV and a dipole correction. Each gas is one molecule in a box, at the same cutoff. The PAW datasets are VASP's F_GW_new, H_GW, Hf_sv_GW, N_GW_new, O_GW_new and Si, whose projectors are applied in real space on slabs. Structures were converged on r²SCAN+rVV10's own forces, to 0.03 eV/Å unless a doubt says otherwise, by our optimiser, in which a learned potential only chooses the next point. Each energy is then a single point from a fresh start, with its total moment held at a whole number. Where a closed shell on a slab had orbitals that polarise easily, or a narrow gap, a start with opposed moments was tried too, and a triplet if that won, if the gap was narrow or, in r²SCAN+rVV10, if one atom had filled and empty levels close together. A molecule with a small gap was tried at other total moments. Other methods began from r²SCAN+rVV10's moments, and on a slab kept an open shell's total. The lowest state is given, and that search can miss a lower one. The values in HSE06-D3(BJ), rev-vdW-DF2 and RPBE are such single points on r²SCAN+rVV10's structures, and not those methods' own minima or saddles. RPBE has no dispersion term, so can put a state that dispersion binds, as it does a large adsorbed molecule, far too high. Short launches in RPBE start each run, seed its spins, and print the charges of r²SCAN+rVV10's orbitals, which they then hold still. Their energies and forces, of which VASP can warn, aren't used. HSE06's exact exchange is on VASP's coarser grid (PRECFOCK = Fast), which by an estimate puts about 1% of such cases off by 0.02 to 0.05 eV, or over 10% of a small value.", "search": "Paths were searched with the potential PET-MAD (PET-MAD-S 1.6, learned from r²SCAN without spin), with D3(BJ) added. From 1 choice of reacting atoms it relaxed 170 poses with the bonds half made, tried to climb from 20 of them to saddles, and drove the bonds from 16 other starts, and found 19 paths, repeats included. 3 of the lowest paths were then tried in DFT. The record gives one that runs downhill from the gas if there is one, and otherwise the lowest, preferring those without side reactions. Each saddle has a negative curvature in DFT, and was followed down on both sides. A lower path, or another reaction altogether, may exist. Any barrier between the gas and the path's start wasn't searched for in DFT. Beside those counts, a second search from 28 new starts, with another learned potential, offered DFT no further path. The lowest product was also sought by a second search, from new starts. Adsorbed forms were then sought again, by 350 relaxations on PET-MAD, this time also keeping those in which a proton passes to a base. Some began on the nearby NH₂ groups, which was only tried for hydrogen halides. DFT relaxed 3 of the new forms, which gave the adsorbed complex.", "clusters": "A value “on a cluster” is the slab's in HSE06-D3(BJ), plus the named method's less HSE06-D3(BJ)'s on H21F4HfN7OSi4, which is cut from each structure around the reacting atoms, with H on its 11 cut bonds. A gas is its own cluster. Those runs are PySCF's, all-electron and scalar-relativistic (X2C), with density fitting and no counterpoise correction. The functionals are in x2c-TZVPPall with added diffuse functions, and the VV10 and rVV10 terms are evaluated on densities that were converged without them. Whatever the cluster leaves out, such as most of a molecule's binding by dispersion, stays the hybrid's. As a test of the cut, the change from r²SCAN+rVV10 to HSE06-D3(BJ) in the barrier differs by 0.05 eV between cluster and slab, or 5% of that value. In six steps of deposition, ωB97M-V's values on a cluster lay a mean 0.07 eV (6%) from its values on the whole slab in our DFT code, mostly binding more, and 0.19 eV (25%) for one adsorption.", "zero_point_terms": "They are harmonic, from the vibrations of 19 atoms at and around the reacting bonds, with all the others held. DFT's are from central differences of 0.03 Å, which soften the turning of an X–H, so that a free H₂'s or HF's reads up to about 200i cm⁻¹. "}, "known_errors": ["Where 17 saddles from the same search were set against experiments, mostly for small molecules on silicon and metals, r²SCAN+rVV10's energy from the gas was off by 0.38 eV on average (70% of their mean size), and too low in 16. Against seven measured activation energies of eliminations from silanes, halodisilanes and germanes in the gas, r²SCAN+rVV10 with zero-point terms was off by 0.18 eV on average (8%), and missed our mark on the changes between like reactions (0.28 eV off, or about 100% of their mean size). On those molecules ωB97M-V (7%) and CCSD(T) (5%) met our marks. The highest step of one atom's removal didn't predict the measured activation energies of eight whole etches of Si and SiO₂, and missed our mark. Three of those, all by halogens or their atoms, had a stage for which no path to a stable product was found, and the other five were off by 0.8 eV on average (about 80%). These checks, and any counts of repeated searches, are from calculations in our DFT code, another code. The quickest 26 of 28 steps that were searched afresh in both codes had the same sort of outcome, though in one a search found only a part of the path. Their r²SCAN+rVV10 barriers and other energies differed by a mean 0.018 eV (under 2%), and by at most 0.05 eV but for two reaction energies (0.13 and 0.28 eV), whose searches probably found different products. The other 2 weren't compared.", "In a random 44 steps with a whole barrier, a harder search from another seed moved that by a mean 0.04 eV (3%), and lowered no highest saddle by over 0.05 eV, but in two it found only a barrier 0.3 or 0.5 eV (5 or 48%) higher. Of eight with a partial or stray path, it lowered one by 1.05 eV (75% of those barriers' mean). Of 11 with no barrier, it gave a saddle in one. ", "Energies are electronic ones, extrapolated to no smearing, with no zero-point, thermal or entropy terms and no spin–orbit coupling. They hold for this slab and coverage, and the slab's size wasn't varied for this case.", "A lower adsorbed form may still lie nearby. ", "A surface that earlier steps prepared may not be in its lowest form. "], "doubts": ["The crystal's own narrow channels run straight through the slab, to its held back.", "Some of these results are doubtful; see the notes after them."], "reacting_bonds": {"mechanism_searched": "The reacting Hf atom gains F, and the N atom from which it parts gains H. The proton goes by way of H₂O, which takes it and gives up one of its own.", "site_and_mechanism": "by a relay", "bonds_to_form": ["Hf85–F162", "O164–H163", "N94–H165"], "bonds_to_break": ["F162–H163", "O164–H165", "Hf85–N94"], "bonds_free_to_break_or_stay": ["Hf85–N99", "Hf85–N148"]}, "outcome": "Three saddles were found on the path. The step's largest rise is from the path's end to the products apart.", "values": [{"quantity": "barrier", "definition": "The energy of saddle 1 less that of the adsorbed complex. It's the path's largest rise from a minimum to a later saddle. The path itself starts 0.44 eV above the latter, and no barrier between those two was calculated.", "eV": {"r²SCAN+rVV10": 1.05, "HSE06-D3(BJ)": 1.14, "rev-vdW-DF2": 1.06, "RPBE": 1.22, "ωB97M-V on a cluster": 1.18}, "agreement": "The slab's 3 methods with dispersion span 0.09 eV, or 9% of r²SCAN+rVV10's value.", "zero_point_term_to_add_eV": {"r²SCAN+rVV10": 0.0}}, {"quantity": "saddle's energy from the gas", "definition": "The energy of saddle 1 less that of the reactants apart. It's negative where the saddle lies below the gas's level.", "eV": {"r²SCAN+rVV10": -0.53, "HSE06-D3(BJ)": -0.31, "rev-vdW-DF2": -0.39, "RPBE": 0.51, "ωB97M-V on a cluster": -0.26}, "agreement": "The slab's 3 methods with dispersion agree on the sign, and span 0.22 eV, or 42% of r²SCAN+rVV10's value. RPBE, without dispersion, has the opposite sign to r²SCAN+rVV10.", "zero_point_term_to_add_eV": {"r²SCAN+rVV10": 0.14}}, {"quantity": "reverse barrier", "definition": "The energy of saddle 1 less that of the path's end. It's the largest such rise on the way back from the path's end.", "eV": {"r²SCAN+rVV10": 1.71, "HSE06-D3(BJ)": 1.57, "rev-vdW-DF2": 1.53, "RPBE": 1.51, "ωB97M-V on a cluster": 1.77}, "agreement": "The slab's 3 methods with dispersion span 0.18 eV, or 11% of r²SCAN+rVV10's value.", "zero_point_term_to_add_eV": {"r²SCAN+rVV10": -0.1}}, {"quantity": "largest rise", "definition": "Each method's own largest rise from one state to a later one, between the reactants and the products, among the states that it calculated. In r²SCAN+rVV10 it's from the path's end to the products apart.", "eV": {"r²SCAN+rVV10": 2.78, "HSE06-D3(BJ)": 2.54, "rev-vdW-DF2": 2.25, "RPBE": 1.22, "ωB97M-V on a cluster": 2.74}, "agreement": "The slab's 3 methods with dispersion span 0.53 eV, or 19% of r²SCAN+rVV10's value.", "zero_point_term_to_add_eV": {"r²SCAN+rVV10": -0.2}}, {"quantity": "adsorption energy", "definition": "The energy of the adsorbed complex less that of the reactants apart. It's negative where the gas binds, before it reacts. Only places near the reacting sites were searched.", "eV": {"r²SCAN+rVV10": -1.58, "HSE06-D3(BJ)": -1.45, "rev-vdW-DF2": -1.45, "RPBE": -0.71, "ωB97M-V on a cluster": -1.44}, "agreement": "The slab's 3 methods with dispersion agree on the sign, and span 0.13 eV, or 8% of r²SCAN+rVV10's value. RPBE, without dispersion, has the same sign as r²SCAN+rVV10.", "zero_point_term_to_add_eV": {"r²SCAN+rVV10": 0.14}}, {"quantity": "reaction energy", "definition": "The energy of the products apart less that of the reactants apart. It's negative where the step releases energy. The surface after was relaxed from this path's end, and may not be in its lowest form.", "eV": {"r²SCAN+rVV10": 0.54, "HSE06-D3(BJ)": 0.66, "rev-vdW-DF2": 0.33, "RPBE": -0.54, "ωB97M-V on a cluster": 0.7}, "agreement": "The slab's 3 methods with dispersion agree on the sign, and span 0.33 eV, or 61% of r²SCAN+rVV10's value. RPBE, without dispersion, has the opposite sign to r²SCAN+rVV10.", "zero_point_term_to_add_eV": {"r²SCAN+rVV10": 0.05}}, {"quantity": "reaction energy before anything leaves", "definition": "The energy of the path's end less that of the reactants apart.", "eV": {"r²SCAN+rVV10": -2.25, "HSE06-D3(BJ)": -1.88, "rev-vdW-DF2": -1.92, "RPBE": -1.0, "ωB97M-V on a cluster": -2.03}, "agreement": "The slab's 3 methods with dispersion agree on the sign, and span 0.37 eV, or 16% of r²SCAN+rVV10's value. RPBE, without dispersion, has the same sign as r²SCAN+rVV10.", "zero_point_term_to_add_eV": {"r²SCAN+rVV10": 0.24}}, {"quantity": "desorption energy of what leaves", "definition": "The energy of the products apart less that of the path's end. It includes the surface's relaxation afterwards, and no barrier to it was searched for.", "eV": {"r²SCAN+rVV10": 2.78, "HSE06-D3(BJ)": 2.54, "rev-vdW-DF2": 2.25, "RPBE": 0.46, "ωB97M-V on a cluster": 2.74}, "agreement": "The slab's 3 methods with dispersion agree on the sign, and span 0.53 eV, or 19% of r²SCAN+rVV10's value. RPBE, without dispersion, has the same sign as r²SCAN+rVV10.", "zero_point_term_to_add_eV": {"r²SCAN+rVV10": -0.2}}], "rate_constants": {"about": "log₁₀ of rates in s⁻¹ over one saddle at one site, by harmonic transition-state theory. Each takes its method's energies, and r²SCAN+rVV10's quantum vibrations of the atoms that the zero-point terms cover, with those under 50 cm⁻¹ raised to that. The spread is that of the methods with dispersion. It isn't the whole error, since tunnelling, other paths, anharmonic motion and the other atoms' entropy are left out. None is given where a barrier is too low for the theory, or from a molecule that the method binds by under 3kT. They haven't been checked against measurements, and aren't rates of growth or etching.", "tables": [{"of": "From the adsorbed complex over saddle 1. The molecule can desorb instead, so this doesn't rank gases by how readily they react. The products lie above this saddle, so the whole step can be far slower.", "rates": [{"celsius": 25, "log10_per_second": {"r²SCAN+rVV10": -5.6, "HSE06-D3(BJ)": -7.2, "rev-vdW-DF2": -5.8, "RPBE": -8.5, "ωB97M-V on a cluster": -7.7}, "spread_in_decades": 2.1}, {"celsius": 250, "log10_per_second": {"r²SCAN+rVV10": 2.0, "HSE06-D3(BJ)": 1.1, "rev-vdW-DF2": 1.9, "RPBE": 0.3, "ωB97M-V on a cluster": 0.7}, "spread_in_decades": 1.3}, {"celsius": 600, "log10_per_second": {"r²SCAN+rVV10": 5.9, "HSE06-D3(BJ)": 5.4, "rev-vdW-DF2": 5.9, "RPBE": 5.0, "ωB97M-V on a cluster": 5.2}, "spread_in_decades": 0.7}]}, {"of": "Backwards from the path's end over saddle 1. The molecule can desorb instead, so this doesn't rank gases by how readily they react.", "rates": [{"celsius": 25, "log10_per_second": {"r²SCAN+rVV10": -14.7, "HSE06-D3(BJ)": -12.3, "rev-vdW-DF2": -11.7, "RPBE": -11.3, "ωB97M-V on a cluster": -15.7}, "spread_in_decades": 4.0}, {"celsius": 250, "log10_per_second": {"r²SCAN+rVV10": -3.0, "HSE06-D3(BJ)": -1.7, "rev-vdW-DF2": -1.3, "RPBE": -1.1, "ωB97M-V on a cluster": -3.6}, "spread_in_decades": 2.3}, {"celsius": 600, "log10_per_second": {"r²SCAN+rVV10": 3.1, "HSE06-D3(BJ)": 3.9, "rev-vdW-DF2": 4.2, "RPBE": 4.3, "ωB97M-V on a cluster": 2.8}, "spread_in_decades": 1.4}]}]}, "notes": ["A separate search over sites and conformers found no product of this equation alone that lies more than 0.05 eV below this path's."], "states": {"about": "All of these are r²SCAN+rVV10's, unless a key names another method. An atom's number is its place in the cell, and a bonded neighbour is any atom within about 1.3 times the sum of the covalent radii, which at a saddle can be a mere contact. Energies count from the surface before the step, with any arriving gas far away. An imaginary wavenumber is from DFT's curvature along a direction that the optimiser's model gave, so its size is roughly a lower limit. Stiff vibrations are the harmonic ones above 1300 cm⁻¹, of the atoms around the reacting bonds alone. A slab's gap and edges are those of the whole thin slab at its k-points, surface states and underside included, so they aren't the material's own. Where a molecule has no bound empty level, its LUMO is a state of its box. The dipole is the whole cell's, and is positive where its positive end is on top. Bader's charges are from VASP's smooth valence density, in basins that critic2 found, and in tests lay up to 0.23 e from those of our DFT code (about 6% of Si's, and 10% of H's). ", "in_order": [{"state": "the surface before the step", "is": "a minimum", "lengths_Å": {"Hf85–N94": 2.1, "Hf85–N99": 2.4, "Hf85–N148": 2.35}, "stiff_vibrations_per_cm": [1546, 1579, 3200, 3318, 3437, 3504], "bonded_neighbours_Å": {"Hf85": "F158 1.94, F157 1.94, F160 1.97, N94 2.10, N148 2.35, N99 2.40", "N94": "Si91 1.69, Si88 1.71, Hf85 2.10", "N99": "H159 1.03, H132 1.03, Si72 1.79, Hf85 2.40", "N148": "H154 1.02, H151 1.02, Si91 1.78, Hf85 2.35"}, "bader_charges_e": {"Hf85": 2.66, "N94": -2.15, "N99": -1.68, "N148": -1.66}, "gap_eV": {"r²SCAN+rVV10": 4.12, "HSE06-D3(BJ)": 4.71}, "band_edges_from_the_vacuum_eV": {"r²SCAN+rVV10": {"highest_filled": -5.1, "lowest_empty": -0.98}, "HSE06-D3(BJ)": {"highest_filled": -5.71, "lowest_empty": -1.01}}, "dipole_e_Å": 0.04, "angles_deg": {"Hf85–N99–Si72": 157}}, {"state": "the first arriving gas", "is": "a molecule of HF", "lengths_Å": {"F162–H163": 0.92}, "stiff_vibrations_per_cm": [4055], "bonded_neighbours_Å": {"F162": "H163 0.92", "H163": "F162 0.92"}, "bader_charges_e": {"F162": -0.77, "H163": 0.77}, "homo_lumo_gap_eV": {"r²SCAN+rVV10": 9.72, "HSE06-D3(BJ)": 10.73}}, {"state": "the second arriving gas", "is": "a molecule of H₂O", "lengths_Å": {"O164–H165": 0.96}, "stiff_vibrations_per_cm": [1629, 3778, 3882], "bonded_neighbours_Å": {"O164": "H165 0.96, H166 0.96", "H165": "O164 0.96"}, "bader_charges_e": {"O164": -1.25, "H165": 0.62}, "homo_lumo_gap_eV": {"r²SCAN+rVV10": 7.19, "HSE06-D3(BJ)": 7.95}}, {"state": "the adsorbed complex", "is": "a minimum off the path, the lowest that was found with the gas whole, which may lie at another site", "energy_eV": -1.58, "lengths_Å": {"O164–H163": 3.92, "F162–H163": 1.05, "O164–H165": 0.99, "H163–N149": 1.42, "H165–N141": 1.81}, "bonded_neighbours_Å": {"N141": "H147 1.02, H142 1.02, Si90 1.75", "N149": "H155 1.02, H152 1.02, Si92 1.75", "F162": "H163 1.05", "H163": "F162 1.05", "O164": "H166 0.97, H165 0.99", "H165": "O164 0.99"}, "bader_charges_e": {"N141": -1.61, "N149": -1.65, "F162": -0.8, "H163": 0.68, "O164": -1.34, "H165": 0.65, "sum over the atoms from the gas": -0.16}, "gap_eV": {"r²SCAN+rVV10": 4.34, "HSE06-D3(BJ)": 4.98}, "dipole_e_Å": -0.44}, {"state": "the path's start", "is": "a minimum", "energy_eV": -1.14, "lengths_Å": {"Hf85–F162": 4.6, "O164–H163": 1.6, "N94–H165": 2.56, "F162–H163": 0.97, "O164–H165": 1.06, "Hf85–N94": 2.22, "Hf85–N99": 2.4, "Hf85–N148": 2.36}, "other_bonds_since_the_reactants": "Hf85–O164 formed"}, {"state": "saddle 1", "is": "a saddle", "energy_eV": -0.53, "lengths_Å": {"Hf85–F162": 4.09, "O164–H163": 1.62, "N94–H165": 1.51, "F162–H163": 0.96, "O164–H165": 1.07, "Hf85–N94": 2.54, "Hf85–N99": 2.32, "Hf85–N148": 2.3}, "angles_deg": {"H163–F162–Hf85": 28, "N94–Hf85–F162": 67, "N99–Hf85–F162": 110, "N148–Hf85–F162": 117, "F162–H163–O164": 164, "H165–O164–H163": 106, "O164–H165–N94": 154, "Hf85–N94–H165": 63}, "bonded_neighbours_Å": {"Hf85": "F158 1.93, F157 1.95, F160 1.97, O164 2.28, N148 2.30, N99 2.32, N94 2.54", "N94": "Si91 1.69, Si88 1.72, Hf85 2.54", "N99": "H159 1.03, H132 1.05, Si72 1.77, Hf85 2.32", "N148": "H151 1.02, H154 1.02, Si91 1.76, Hf85 2.30", "F162": "H163 0.96", "H163": "F162 0.96", "O164": "H166 0.98, H165 1.07, Hf85 2.28", "H165": "O164 1.07"}, "bader_charges_e": {"Hf85": 2.69, "N94": -2.17, "N99": -1.73, "N148": -1.68, "F162": -0.82, "H163": 0.78, "O164": -1.34, "H165": 0.63}, "gap_eV": {"r²SCAN+rVV10": 4.45, "HSE06-D3(BJ)": 5.02}, "dipole_e_Å": -0.47}, {"state": "intermediate 1", "is": "a minimum", "energy_eV": -1.96, "lengths_Å": {"Hf85–F162": 3.81, "O164–H163": 1.36, "N94–H165": 1.02, "F162–H163": 1.03, "O164–H165": 2.86, "Hf85–N94": 3.66, "Hf85–N99": 2.35, "Hf85–N148": 2.54}, "bonded_neighbours_Å": {"Hf85": "F157 1.93, F158 1.95, F160 2.01, O164 2.10, N99 2.35, N140 2.42, N148 2.54", "N94": "H165 1.02, Si91 1.72, Si88 1.74", "N99": "H132 1.02, H159 1.03, Si72 1.75, Hf85 2.35", "N148": "H154 1.02, H151 1.02, Si91 1.75, Hf85 2.54", "F162": "H163 1.03", "H163": "F162 1.03", "O164": "H166 0.97, Hf85 2.10", "H165": "N94 1.02"}, "bader_charges_e": {"Hf85": 2.7, "N94": -1.99, "N99": -1.69, "N148": -1.68, "F162": -0.82, "H163": 0.73, "O164": -1.3, "H165": 0.46}, "gap_eV": {"r²SCAN+rVV10": 4.46, "HSE06-D3(BJ)": 5.02}, "dipole_e_Å": -0.58, "other_bonds_since_the_reactants": "Hf85–N140 and Hf85–O164 formed"}, {"state": "saddle 2", "is": "a saddle", "energy_eV": -1.95, "lengths_Å": {"Hf85–F162": 3.87, "O164–H163": 1.31, "N94–H165": 1.02, "F162–H163": 1.06, "O164–H165": 3.03, "Hf85–N94": 3.59, "Hf85–N99": 2.32, "Hf85–N148": 2.55}, "angles_deg": {"H163–F162–Hf85": 28, "N94–Hf85–F162": 52, "N99–Hf85–F162": 73, "N148–Hf85–F162": 96, "F162–H163–O164": 174, "H165–O164–H163": 54, "O164–H165–N94": 139, "Hf85–N94–H165": 43}, "bonded_neighbours_Å": {"Hf85": "F157 1.93, F158 1.97, F160 2.01, O164 2.11, N99 2.32, N140 2.41, N148 2.55", "N94": "H165 1.02, Si91 1.72, Si88 1.74", "N99": "H132 1.02, H159 1.03, Si72 1.75, Hf85 2.32", "N148": "H154 1.02, H151 1.02, Si91 1.75, Hf85 2.55", "F162": "H163 1.06", "H163": "F162 1.06", "O164": "H166 0.96, Hf85 2.11", "H165": "N94 1.02"}, "bader_charges_e": {"Hf85": 2.7, "N94": -1.98, "N99": -1.7, "N148": -1.67, "F162": -0.82, "H163": 0.72, "O164": -1.3, "H165": 0.46}, "gap_eV": {"r²SCAN+rVV10": 4.41, "HSE06-D3(BJ)": 5.04}, "dipole_e_Å": -0.47, "other_bonds_since_the_reactants": "Hf85–N140 formed"}, {"state": "intermediate 2", "is": "a minimum", "energy_eV": -1.98, "lengths_Å": {"Hf85–F162": 3.86, "O164–H163": 1.24, "N94–H165": 1.02, "F162–H163": 1.11, "O164–H165": 3.1, "Hf85–N94": 3.61, "Hf85–N99": 2.31, "Hf85–N148": 2.58}, "bonded_neighbours_Å": {"Hf85": "F157 1.93, F158 1.97, F160 2.00, O164 2.12, N99 2.31, N140 2.40, N148 2.58", "N94": "H165 1.02, Si91 1.72, Si88 1.74", "N99": "H132 1.02, H159 1.03, Si72 1.76, Hf85 2.31", "N148": "H154 1.02, H151 1.02, Si91 1.75, Hf85 2.58", "F162": "H163 1.11", "H163": "F162 1.11, O164 1.24", "O164": "H166 0.97, H163 1.24, Hf85 2.12", "H165": "N94 1.02"}, "bader_charges_e": {"Hf85": 2.7, "N94": -1.99, "N99": -1.7, "N148": -1.68, "F162": -0.81, "H163": 0.71, "O164": -1.33, "H165": 0.47}, "gap_eV": {"r²SCAN+rVV10": 4.43, "HSE06-D3(BJ)": 5.01}, "dipole_e_Å": -0.52, "other_bonds_since_the_reactants": "Hf85–N140 and Hf85–O164 formed"}, {"state": "saddle 3", "is": "a saddle", "energy_eV": -1.62, "lengths_Å": {"Hf85–F162": 2.79, "O164–H163": 1.04, "N94–H165": 1.04, "F162–H163": 1.36, "O164–H165": 3.54, "Hf85–N94": 3.83, "Hf85–N99": 2.36, "Hf85–N148": 2.63}, "angles_deg": {"H163–F162–Hf85": 63, "N94–Hf85–F162": 42, "N99–Hf85–F162": 69, "N148–Hf85–F162": 80, "F162–H163–O164": 151, "H165–O164–H163": 34, "O164–H165–N94": 153, "Hf85–N94–H165": 41}, "bonded_neighbours_Å": {"Hf85": "F158 1.94, F157 1.94, F160 1.99, O164 2.22, N99 2.36, N140 2.40, N148 2.63", "N94": "H165 1.04, Si91 1.70, Si88 1.71", "N99": "H159 1.03, H132 1.03, Si72 1.77, Hf85 2.36", "N148": "H154 1.01, H151 1.02, Si91 1.75, Hf85 2.63", "F162": "none", "H163": "O164 1.04", "O164": "H166 0.98, H163 1.04, Hf85 2.22", "H165": "N94 1.04"}, "bader_charges_e": {"Hf85": 2.71, "N94": -2.08, "N99": -1.68, "N148": -1.67, "F162": -0.81, "H163": 0.7, "O164": -1.36, "H165": 0.54}, "gap_eV": {"r²SCAN+rVV10": 4.43, "HSE06-D3(BJ)": 5.01}, "dipole_e_Å": -0.6, "other_bonds_since_the_reactants": "Hf85–N140 formed"}, {"state": "the path's end", "is": "a minimum", "energy_eV": -2.25, "lengths_Å": {"Hf85–F162": 2.01, "O164–H163": 0.96, "N94–H165": 1.03, "F162–H163": 2.11, "O164–H165": 3.64, "Hf85–N94": 3.83, "Hf85–N99": 2.44, "Hf85–N148": 2.51}, "bonded_neighbours_Å": {"Hf85": "F157 1.94, F158 1.95, F160 1.99, F162 2.01, N99 2.44, N140 2.49, N148 2.51", "N94": "H165 1.03, Si91 1.72, Si88 1.73", "N99": "H159 1.02, H132 1.03, Si72 1.77, Hf85 2.44", "N148": "H154 1.02, H151 1.02, Si91 1.74, Hf85 2.51", "F162": "Hf85 2.01", "H163": "O164 0.96", "O164": "H163 0.96, H166 0.98", "H165": "N94 1.03"}, "bader_charges_e": {"Hf85": 2.72, "N94": -2.03, "N99": -1.69, "N148": -1.66, "F162": -0.76, "H163": 0.64, "O164": -1.33, "H165": 0.5}, "gap_eV": {"r²SCAN+rVV10": 4.34, "HSE06-D3(BJ)": 4.97}, "dipole_e_Å": -0.51, "other_bonds_since_the_reactants": "Hf85–N140 formed"}, {"state": "the surface after the step", "is": "a minimum", "lengths_Å": {"N94–H165": 1.01}, "stiff_vibrations_per_cm": [1523, 1555, 3430, 3506, 3569, 3593, 3609], "bonded_neighbours_Å": {"N94": "H165 1.01, Si91 1.71, Si88 1.72", "N99": "H132 1.01, H159 1.01, Si72 1.70", "N148": "H154 1.01, H151 1.01, Si91 1.72", "H165": "N94 1.01"}, "bader_charges_e": {"N94": -1.99, "N99": -1.71, "N148": -1.67, "H165": 0.43}, "gap_eV": {"r²SCAN+rVV10": 3.72, "HSE06-D3(BJ)": 4.17}, "band_edges_from_the_vacuum_eV": {"r²SCAN+rVV10": {"highest_filled": -4.27, "lowest_empty": -0.56}, "HSE06-D3(BJ)": {"highest_filled": -4.9, "lowest_empty": -0.73}}, "dipole_e_Å": 0.73}, {"state": "the first leaving gas", "is": "a molecule of HfF₄", "lengths_Å": {"Hf85–F162": 1.89}, "bonded_neighbours_Å": {"Hf85": "F162 1.89, F158 1.89, F157 1.89, F160 1.89", "F162": "Hf85 1.89"}, "bader_charges_e": {"Hf85": 2.7, "F162": -0.68}, "homo_lumo_gap_eV": {"r²SCAN+rVV10": 9.31, "HSE06-D3(BJ)": 10.44}}, {"state": "the second leaving gas", "is": "a molecule of H₂O", "lengths_Å": {"O164–H163": 0.96}, "stiff_vibrations_per_cm": [1636, 3779, 3882], "bonded_neighbours_Å": {"H163": "O164 0.96", "O164": "H163 0.96, H166 0.96"}, "bader_charges_e": {"H163": 0.61, "O164": -1.24}, "homo_lumo_gap_eV": {"r²SCAN+rVV10": 7.2, "HSE06-D3(BJ)": 7.95}}]}, "structures": {"about": "Positions in Å of the reacting groups and the atoms that hold them, with the vacuum along +z. The minima and saddles are r²SCAN+rVV10's. The slab is periodic in its plane, so two bonded atoms may be printed a cell apart.", "the path's start": "Si72 -1.18 2.41 11.54; Hf85 1.12 2.80 14.92; Si88 3.89 4.02 13.05; Si91 1.22 5.12 12.97; N94 2.22 3.78 13.26; N99 -0.27 2.29 13.04; H132 -1.06 2.18 13.70; N140 -2.30 1.01 14.50; N148 0.29 4.95 14.45; H151 0.67 5.49 15.23; H154 -0.71 5.12 14.45; F157 0.54 0.88 15.12; F158 2.32 3.56 16.25; H159 0.15 1.36 13.00; F160 -0.45 3.04 16.06; F162 4.72 0.10 15.88; H163 3.98 0.60 15.50; O164 2.89 1.33 14.58; H165 3.58 1.69 13.85; H166 2.43 0.54 14.22", "saddle 1": "Si72 -1.19 2.41 11.56; Hf85 0.45 3.07 15.07; Si88 3.88 4.04 13.09; Si91 1.24 5.17 12.99; N94 2.19 3.82 13.36; N99 -0.19 2.24 13.00; H132 -0.78 1.55 13.54; N140 -2.14 0.87 14.47; N148 0.24 5.27 14.44; H151 0.75 5.75 15.18; H154 -0.67 5.72 14.32; F157 0.03 1.52 16.16; F158 1.61 3.89 16.38; H159 0.62 1.72 12.64; F160 -1.46 3.47 15.31; F162 4.22 1.77 15.97; H163 3.36 1.66 15.58; O164 2.11 1.60 14.55; H165 2.28 2.39 13.85; H166 1.94 0.73 14.11", "saddle 2": "Si72 -1.20 2.42 11.52; Hf85 -0.56 2.68 15.18; Si88 3.97 4.03 13.05; Si91 1.16 5.20 13.04; N94 2.25 3.88 13.30; N99 -0.16 2.31 12.93; H132 0.22 1.36 12.92; N140 -2.14 0.98 14.52; N148 0.12 5.02 14.44; H151 0.67 5.15 15.29; H154 -0.65 5.68 14.44; F157 -1.44 2.22 16.84; F158 1.07 3.30 16.09; H159 0.70 2.85 12.77; F160 -2.24 3.70 14.76; F162 2.97 1.13 14.91; H163 1.93 1.06 15.09; O164 0.63 0.93 15.19; H165 2.10 3.38 14.18; H166 0.46 0.09 14.75", "saddle 3": "Si72 -1.18 2.40 11.55; Hf85 -0.64 2.56 15.29; Si88 3.97 4.05 13.03; Si91 1.17 5.18 13.03; N94 2.28 3.91 13.20; N99 -0.18 2.23 13.00; H132 0.21 1.28 12.97; N140 -2.23 0.95 14.50; N148 0.19 4.91 14.45; H151 0.76 4.95 15.30; H154 -0.60 5.53 14.57; F157 -1.75 1.99 16.78; F158 0.44 3.44 16.64; H159 0.67 2.79 12.87; F160 -2.20 3.68 14.80; F162 2.07 2.00 14.90; H163 1.27 0.96 15.29; O164 0.34 0.58 15.51; H165 2.11 3.21 13.96; H166 0.28 -0.34 15.17", "the path's end": "Si72 -1.18 2.41 11.57; Hf85 -0.84 2.96 15.33; Si88 3.95 4.04 13.05; Si91 1.17 5.21 13.03; N94 2.25 3.90 13.29; N99 -0.22 2.34 13.05; H132 0.09 1.38 13.22; N140 -2.16 1.01 14.50; N148 0.15 5.08 14.43; H151 0.68 5.17 15.30; H154 -0.60 5.77 14.47; F157 -1.32 1.80 16.81; F158 -0.87 4.36 16.69; H159 0.66 2.83 12.90; F160 -2.48 3.84 14.64; F162 1.14 2.74 15.56; H163 1.07 0.64 15.79; O164 0.46 0.25 15.15; H165 2.03 3.37 14.14; H166 0.62 -0.72 15.10"}, "notes_on_the_results": {"doubts": ["The path's start lies 0.44 eV above the adsorbed complex. No path up to it was converged, so a higher saddle may lie there."]}, "run_times": ["search for the lowest product with the learned potential PET-MAD and D3(BJ), 5 runs (159 to 166 atoms): 447 to 732 s each on 16 vCPUs (AMD EPYC, Intel Xeon).", "relaxations with the learned potential PET-MAD and D3(BJ) (161 atoms): 737 s on 8 vCPUs (AMD EPYC).", "search for the step's paths with the learned potential PET-MAD and D3(BJ) (166 atoms): 9,186 s on 16 vCPUs (AMD EPYC).", "starts for a second search with the learned potential PET-MAD and D3(BJ) (166 atoms): 462 s on 8 vCPUs (AMD EPYC).", "searches for saddles and their ends with a learned potential, and not DFT (166 atoms): 152 s on one shared H100.", "first guesses at the step's saddles with the learned potential PET-MAD and D3(BJ) (163 atoms): 957 s on 16 vCPUs (AMD EPYC).", "relaxations with a learned potential, and not DFT (158 atoms): 30 s on one shared H100.", "checks of the proposed structures with the learned potential PET-MAD and D3(BJ) (163 atoms): 66 s on 8 vCPUs (AMD EPYC).", "search for adsorbed complexes with the learned potential PET-MAD and D3(BJ), 3 runs (166 atoms): 992 to 1,337 s each on 16 vCPUs (AMD EPYC, Intel Xeon).", "single points of a molecule or a capped cluster in HSE06-D3(BJ), ωB97M-V, r²SCAN+rVV10, in a triple-zeta basis, in PySCF, 9 runs (30 to 38 atoms): 256 to 888 s each on 16 vCPUs (AMD EPYC, Intel Xeon).", "single points of a molecule or a capped cluster in HSE06-D3(BJ), ωB97M-V, r²SCAN+rVV10, in a triple-zeta basis, in PySCF, 4 runs (2 to 5 atoms): 8 to 43 s each on 8 vCPUs (AMD EPYC)."]}